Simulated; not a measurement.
{"title": "Selective deposition: binding and first reactions of PH₃ [phosphine] on amorphous Si₃N₄ with 4.3 NH₂ and 4.3 NH per nm²", "notation": "A star marks what is bound to the surface.", "series": [{"series": "Selective deposition: PH₃ [phosphine] on each surface", "what_changes": "the surface"}, {"series": "Selective deposition: each precursor on amorphous Si₃N₄ with 4.3 NH₂ and 4.3 NH per nm²", "what_changes": "the precursor"}], "method": {"slab": "The slab was cut from a glass that learned NEP potentials quenched from the melt, and that r²SCAN+rVV10 relaxed to zero stress. Its lower part is held, and the cut bonds there are capped with H. The learned PET-MAD-S 1.6 annealed both the glass and the slab's top, and r²SCAN+rVV10 then chose among several forms. For this record DFT relaxed all but the 39 held atoms of the slab's 105 (Si₃₁N₄₆H₂₈), in a periodic cell of 10.73 by 10.87 Å at 87° (1.16 nm²) that is 27.5 Å high.", "dft": "Plane-wave PAW DFT, with a cutoff of 510 eV (around which the plane waves fade out), the Γ point alone, Gaussian smearing of 0.01 eV and a dipole correction. Each gas is one molecule in a box, at the same cutoff. Structures were converged on r²SCAN+rVV10's own forces, to 0.03 eV/Å unless a doubt says otherwise, by our optimiser, in which a learned potential only chooses the next point. Each energy is then a single point with a search for lower electronic states, magnetic ones included. The values in HSE06-D3(BJ), optB88-vdW, rev-vdW-DF2 and ωB97M-V are such single points on r²SCAN+rVV10's structures, and not those methods' own minima or saddles.", "search_for_poses": "Poses of the whole molecule were proposed by the learned potential PET-MAD-S 1.6.0 and another learned potential, from 208 starts and by brief heating. DFT relaxed 6 of the lowest. The bound state is the lowest that stayed whole, of those and of the reactions' own starts, and a lower one may exist.", "search_for_reactions": "The sorts of reaction were chosen by rule, from the molecule's groups and the face's sites. Each was searched with the potential PET-MAD (PET-MAD-S 1.6, learned from r²SCAN without spin), with D3(BJ) added, from many docked starts at a few sites of each kind and from the lowest poses, by climbing from half-made bonds and by driving them. A second search with a learned potential proposed further paths. DFT followed the likeliest paths of the likeliest sorts, going by their tops and by how firmly their products are held. A product is its own path's, and a lower one may lie at another site. A saddle has a negative curvature in DFT, and was followed down on both sides. No barrier was searched for between the gas, the bound state and a path's own start. A lower path, or another reaction altogether, may exist.", "warnings": "The optimiser's points go through the program's interface for dynamics, which can warn of a trajectory's energy whenever the search jumps to an unrelated structure. A real change of electronic state at a given structure shows against its single point, and is then listed as a doubt.", "states": "All of these are r²SCAN+rVV10's, unless a key names another method. An atom's number is its place in the cell, and a bonded neighbour is any atom within about 1.3 times the sum of the covalent radii, which at a saddle can be a mere contact. Energies count from the surface before the step, with any arriving gas far away. An imaginary wavenumber is from DFT's curvature along a direction that the optimiser's model gave, so its size is a lower limit. A slab's gap and edges are those of the whole thin slab at its k-points, surface states and underside included, so they aren't the material's own. Where a molecule has no bound empty level, its LUMO is a state of its box. The dipole is the whole cell's, and is positive where its positive end is on top. Positions are those of the molecule and the atoms that hold it, with the vacuum along +z."}, "known_errors": ["This method's transition states missed our check against measurements: r²SCAN+rVV10 put 18 of 19, mostly of small molecules on silicon and metals, lower against the gas than experiments do, and was off by 0.38 eV on average (76% of their mean size, or 3.7 decades in a rate at 250 °C), and rev-vdW-DF2 by 0.30 eV (59%). A second check judged r²SCAN+rVV10's mean errors by pass marks that we fixed beforehand. Its measurements are mostly of small molecules, and its desorptions mostly of weakly bound ones, near 200 K. The 55 free-energy barriers to desorption from metals were 22% off, mostly too high, which passes, but is no better than guessing one value for all (rev-vdW-DF2 was 30% off, mostly too low, and misses). Without Au and Ag r²SCAN+rVV10's error is 32%, which would miss. The 31 on bare oxides and graphite were 18% off, which passes (rev-vdW-DF2 was 29% off, and misses). The 20 prefactors of desorption were 1.5 decades off, mostly too high, which only just passes, but is no better than guessing one value for all. The 16 free-energy barriers to a first reaction on metals were 26% off, mostly too low, which misses (rev-vdW-DF2 was 26% off, mostly too low, and misses). The 14 free-energy barriers to a layer's decomposition on metals were 51% off, mostly too high, which misses, and is no better than guessing one value for all (rev-vdW-DF2 was 50% off, and misses). The worst was four times too high, in a perfect layer that left its fragments no free site, and 3 more layers gave no value. The 10 chances that a precursor reacts at a collision were 4.2 decades off, too high in 8, which misses, and is no better than guessing one value for all (rev-vdW-DF2 was 4.0 decades off, too high in 8, and misses). About half of those references are our estimates from the dose that saturates a face, whereas the calculation is for its best site. The 12 chances that H₂ or CH₄ reacts at a collision with a metal were 1.6 decades off, too high in 12, which passes (rev-vdW-DF2 was 1.0 decades off, too high in 10, and passes). The 43 full layers' densities were 27% off, which misses. On metals the outcome was right for 42 of 43 molecules that react on heating, and 18 of 27 that leave whole, which misses. Another 5 of its slowest cases hadn't ended. No rate was checked for a precursor of Mo, Ru or Hf, on a native oxide, or for any precursor on a layer.", "In r²SCAN+rVV10, 39 bound states moved by 0.02 eV on average (1% of the binding), and by 0.2 eV at most. The tops of 34 fastest reactions moved by 0.11 eV (11% of the barrier): four were lower by 0.1 to 0.5 eV, and three were higher, the worst by 0.8 and 1.2 eV. Once a slower reaction's top fell by 0.5 eV, which made it the fastest. Both searches share their potentials and their rules for sites, so they can miss the same path.", "Outside the rates, energies are electronic ones, extrapolated to no smearing, with no zero-point, thermal or entropy terms and no spin–orbit coupling. They hold for this slab and coverage, and the slab's size wasn't varied for this case.", "The face is one ideal slab, without steps, defects or impurities other than any that its description names, and it carries one such molecule in each cell.", "These are calculated steps on ideal slabs, and no forecast of whether or where a film grows, even where the methods agree. A rule that we built on such steps called 22 of 50 published cases of selective deposition rightly (44%), where always saying “no selectivity” gets 25.", "The Si₃N₄ slab isn't in its lowest form. The values here count from the slab as it was prepared, unless they say otherwise."], "doubts": ["This is one patch of 1.2 nm² of one glass, whose sites differ from each other and from other patches'. Its top has tetrahedra that share an edge, which may be unusually reactive."], "binding": {"value": {"quantity": "adsorption energy, which is negative where it binds. With its sign turned it's the barrier to desorption, if none lies in the way of adsorption", "eV": {"r²SCAN+rVV10": -0.34, "HSE06-D3(BJ)": -0.43, "optB88-vdW": -0.4, "rev-vdW-DF2": -0.31, "ωB97M-V": -0.36}, "agreement": "The slab's 5 methods with dispersion agree on the sign, and span 0.12 eV, or 35% of r²SCAN+rVV10's value."}, "relaxed_poses_above_the_lowest_in_r²SCAN+rVV10_eV": "0.00, 0.01, 0.01, 0.02, 0.02, 0.03. These are the relaxations' own energies, before any search for a lower magnetic state.", "held_by": "no bond or hydrogen bond, going by distances", "shortest_distances_Å": {"its P to the face's N": 3.06}, "states": {"the surface alone": {"bonded_neighbours_Å": {"H95": "N94 1.01", "N97": "H98 1.01, H99 1.01, Si63 1.72"}, "bader_charges_e": {"H95": 0.39, "N97": -1.57}, "gap_eV": {"r²SCAN+rVV10": 3.77, "HSE06-D3(BJ)": 4.4}, "band_edges_from_the_vacuum_eV": {"r²SCAN+rVV10": {"highest_filled": -4.53, "lowest_empty": -0.76}, "HSE06-D3(BJ)": {"highest_filled": -5.15, "lowest_empty": -0.75}}, "dipole_e_Å": 0.48}, "the free molecule": {"bonded_neighbours_Å": {"P106": "H109 1.42, H107 1.42, H108 1.42"}, "bader_charges_e": {"P106": 1.52}, "homo_lumo_gap_eV": {"r²SCAN+rVV10": 6.77, "HSE06-D3(BJ)": 6.92}}, "the bound molecule": {"bonded_neighbours_Å": {"H95": "N94 1.01", "N97": "H98 1.01, H99 1.01, Si63 1.73", "P106": "H108 1.42, H109 1.42, H107 1.43"}, "bader_charges_e": {"H95": 0.4, "N97": -1.55, "P106": 1.53, "sum over the atoms from the gas": -0.01}, "gap_eV": {"r²SCAN+rVV10": 3.78, "HSE06-D3(BJ)": 4.43}, "dipole_e_Å": 0.4}}, "vibrations": {"method": "r²SCAN+rVV10, harmonic, with imaginary wavenumbers written as negative", "moving_atoms": "H3P", "zero_point_energy_less_the_reactants_eV": 0.05, "wavenumbers_per_cm": [2412, 2399, 2315, 1134, 1111, 1004, 334, 262, 179, 80, 63, 56]}, "positions_Å": "Si63 12.78 15.11 12.39; N94 17.52 13.71 13.83; H95 16.72 13.61 14.43; N97 12.85 15.84 13.96; H98 12.42 16.75 14.05; H99 12.59 15.23 14.72; P106 15.56 16.03 15.37; H107 16.84 16.47 15.83; H108 15.79 16.45 14.04; H109 14.92 17.24 15.75"}, "reactions": [{"sort": "loss of a proton from its P–H to the face's N", "equation": "PH₃ → PH₂* + H*, with the H going to the face's N, opening one of the face's Si–N bonds", "reacting_bonds": {"where_the_path's_search_began": "with the molecule's H brought to an NH bonded to two Si, and its P to a Si atom bonded to four N and one Si, across the bond between those", "bonds_to_form": ["H107–N72", "P106–Si69"], "bonds_to_break": ["P106–H107", "N72–Si69"]}, "outcome": "Three saddles were found on the path. The product has a lower form, which a learned potential found and DFT relaxed, and the way to it wasn't calculated. The reaction energy is that form's.", "doubts": ["Some of these results are doubtful; see the notes after them."], "values": [{"quantity": "barrier, from the bound molecule to the highest saddle", "eV": {"r²SCAN+rVV10": 1.04, "HSE06-D3(BJ)": 1.0, "optB88-vdW": 1.1, "rev-vdW-DF2": 1.03, "ωB97M-V": 1.12}, "agreement": "The slab's 5 methods with dispersion span 0.12 eV, or 12% of r²SCAN+rVV10's value."}, {"quantity": "energy of the highest saddle, from the reactants apart", "eV": {"r²SCAN+rVV10": 0.71, "HSE06-D3(BJ)": 0.56, "optB88-vdW": 0.71, "rev-vdW-DF2": 0.72, "ωB97M-V": 0.76}, "agreement": "The slab's 5 methods with dispersion agree on the sign, and span 0.20 eV, or 28% of r²SCAN+rVV10's value."}, {"quantity": "reaction energy with all the products on the surface, from the reactants apart", "eV": {"r²SCAN+rVV10": -0.02, "HSE06-D3(BJ)": -0.13, "optB88-vdW": -0.07, "rev-vdW-DF2": -0.01, "ωB97M-V": 0.05}, "agreement": "The slab's 5 methods with dispersion disagree on the sign, and span 0.18 eV."}], "notes": ["Where two minima follow each other on the path, the saddle between them wasn't located. They can differ in conformation or in bonding."], "states": [{"state": "the path's start", "is": "a minimum", "energy_eV": -0.22, "lengths_Å": {"H107–N72": 2.82, "P106–Si69": 5.51, "P106–H107": 1.42, "N72–Si69": 1.74}, "bonded_neighbours_Å": {"Si69": "N50 1.73, N70 1.73, N72 1.74, N57 1.78, Si59 2.41", "N72": "H90 1.01, Si69 1.74, Si59 1.75", "P106": "H108 1.42, H109 1.42, H107 1.42", "H107": "P106 1.42"}, "bader_charges_e": {"Si69": 3.18, "N72": -1.96, "P106": 1.49, "H107": -0.48, "sum over the atoms from the gas": 0.0}, "gap_eV": {"r²SCAN+rVV10": 3.73, "HSE06-D3(BJ)": 4.37}, "dipole_e_Å": 0.35}, {"state": "saddle 1", "is": "a saddle", "energy_eV": 0.63, "lengths_Å": {"H107–N72": 1.1, "P106–Si69": 4.41, "P106–H107": 2.13, "N72–Si69": 1.84}, "angles_deg": {"P106–H107–N72": 167, "Si69–N72–H107": 120, "H107–P106–Si69": 22, "N72–Si69–P106": 39}, "imaginary_wavenumber_per_cm": 114, "bonded_neighbours_Å": {"Si69": "N50 1.71, N70 1.72, N57 1.75, N72 1.84, Si59 2.47", "N72": "H90 1.02, H107 1.10, Si69 1.84, Si59 1.85", "P106": "H109 1.43, H108 1.43", "H107": "N72 1.10"}, "bader_charges_e": {"Si69": 3.17, "N72": -1.77, "P106": 0.42, "H107": 0.44, "sum over the atoms from the gas": -0.26}, "gap_eV": {"r²SCAN+rVV10": 2.39, "HSE06-D3(BJ)": 2.94}, "dipole_e_Å": -0.4}, {"state": "intermediate 1", "is": "a minimum", "energy_eV": 0.54, "lengths_Å": {"H107–N72": 1.11, "P106–Si69": 4.38, "P106–H107": 2.11, "N72–Si69": 1.84}}, {"state": "intermediate 2", "is": "a minimum", "energy_eV": 0.62, "lengths_Å": {"H107–N72": 1.02, "P106–Si69": 3.36, "P106–H107": 3.66, "N72–Si69": 1.86}}, {"state": "saddle 2", "is": "a saddle", "energy_eV": 0.71, "lengths_Å": {"H107–N72": 1.02, "P106–Si69": 3.2, "P106–H107": 3.6, "N72–Si69": 1.86}, "angles_deg": {"P106–H107–N72": 66, "Si69–N72–H107": 110, "H107–P106–Si69": 41, "N72–Si69–P106": 77}, "imaginary_wavenumber_per_cm": 56, "bonded_neighbours_Å": {"Si69": "N70 1.73, N50 1.74, N57 1.75, N72 1.86, Si59 2.53", "N72": "H107 1.02, H90 1.03, Si59 1.86, Si69 1.86", "P106": "H109 1.42, H108 1.43", "H107": "N72 1.02"}, "bader_charges_e": {"Si69": 3.15, "N72": -1.69, "P106": 0.4, "H107": 0.41, "sum over the atoms from the gas": -0.28}, "gap_eV": {"r²SCAN+rVV10": 2.37, "HSE06-D3(BJ)": 2.89}, "dipole_e_Å": -0.16}, {"state": "intermediate 3", "is": "a minimum", "energy_eV": 0.09, "lengths_Å": {"H107–N72": 1.01, "P106–Si69": 2.38, "P106–H107": 3.11, "N72–Si69": 2.01}}, {"state": "saddle 3", "is": "a saddle", "energy_eV": 0.17, "lengths_Å": {"H107–N72": 1.01, "P106–Si69": 2.31, "P106–H107": 3.13, "N72–Si69": 2.49}, "angles_deg": {"P106–H107–N72": 81, "Si69–N72–H107": 106, "H107–P106–Si69": 63, "N72–Si69–P106": 82}, "imaginary_wavenumber_per_cm": 107, "bonded_neighbours_Å": {"Si69": "N50 1.77, N70 1.80, N57 1.80, P106 2.31", "N72": "H107 1.01, H90 1.02, Si59 1.72", "P106": "H109 1.42, H108 1.42, Si69 2.31", "H107": "N72 1.01"}, "bader_charges_e": {"Si69": 2.91, "N72": -1.58, "P106": 0.46, "H107": 0.38, "sum over the atoms from the gas": -0.22}, "gap_eV": {"r²SCAN+rVV10": 3.74, "HSE06-D3(BJ)": 4.36}, "dipole_e_Å": 0.39}, {"state": "the path's end", "is": "a minimum", "energy_eV": 0.09, "lengths_Å": {"H107–N72": 1.01, "P106–Si69": 2.27, "P106–H107": 3.25, "N72–Si69": 3.16}, "bonded_neighbours_Å": {"Si69": "N50 1.73, N70 1.77, N57 1.79, P106 2.27", "N72": "H107 1.01, H90 1.01, Si59 1.71", "P106": "H108 1.42, H109 1.42, Si69 2.27", "H107": "N72 1.01"}, "bader_charges_e": {"Si69": 2.95, "N72": -1.59, "P106": 0.44, "H107": 0.37, "sum over the atoms from the gas": -0.24}, "gap_eV": {"r²SCAN+rVV10": 3.78, "HSE06-D3(BJ)": 4.4}, "dipole_e_Å": 0.39}, {"state": "the settled product", "bonded_neighbours_Å": {"Si69": "N50 1.73, N70 1.76, N57 1.79, P106 2.28", "N72": "H107 1.01, H90 1.01, Si59 1.72", "P106": "H108 1.42, H109 1.43, Si69 2.28", "H107": "N72 1.01"}, "bader_charges_e": {"Si69": 2.96, "N72": -1.58, "P106": 0.4, "H107": 0.37}, "gap_eV": {"r²SCAN+rVV10": 3.77, "HSE06-D3(BJ)": 4.39}, "dipole_e_Å": 0.35}], "positions_Å": {"saddle 2": "N50 0.95 9.71 11.70; N57 3.03 7.98 12.13; Si59 -0.15 8.56 12.32; Si69 2.20 9.34 12.84; N70 2.93 10.83 13.32; N72 0.82 8.66 13.91; H90 1.12 7.84 14.45; P106 3.75 7.93 15.27; H107 0.53 9.37 14.58; H108 4.03 6.56 14.99; H109 3.94 7.80 16.67", "the settled product": "N50 0.84 9.69 12.22; N57 3.04 8.03 12.11; Si59 -0.26 8.44 12.63; Si69 2.32 9.36 13.06; N70 3.02 10.96 13.29; N72 -0.26 7.91 14.26; H90 0.20 7.06 14.52; P106 2.47 8.46 15.15; H107 -0.54 8.48 15.04; H108 1.78 9.50 15.82; H109 3.74 9.08 15.35"}, "notes_on_the_results": {"doubts": ["Its top has no imaginary vibration among the atoms that were moved, so it's very flat, or needs more of the face to move.", "At saddle 2 none of the step's own bonds is clearly forming or breaking: each is either well beyond a bond's length or little changed by the unstable mode, in which H109 moves most. So it's either a very loose saddle or that of another motion on the way, such as a group's turning. Values that rest on it are this path's, and a better path may lie lower."]}}, {"sort": "exchange of its H with the face's N–H", "equation": "N–H* + PH₃ → N–PH₂* + H₂", "reacting_bonds": {"where_the_path's_search_began": "at an NH₂ bonded to one Si, with that group's own hydrogen", "bonds_to_form": ["H95–H107", "P106–N94"], "bonds_to_break": ["N94–H95", "P106–H107"]}, "outcome": "Two saddles were found on the path.", "clusters": "A value “on a cluster” is the slab's in ωB97M-V, plus the named method's less ωB97M-V's on H8NPSi, which is cut from each structure around the reacting atoms, with H on its 3 cut bonds. A gas is its own cluster. Those runs are the DFT code's, all-electron and scalar-relativistic, with the functionals in x2c-TZVPPall with added diffuse functions, and with no counterpoise correction. CCSD(T) is on restricted Hartree–Fock orbitals, with a frozen core and frozen natural orbitals, in x2c-TZVPPall, and MP2 adds the step to x2c-QZVPPall with diffuse functions, without extrapolating. Whatever the cluster leaves out, such as most of a molecule's binding by dispersion, stays the hybrid's. As a test of the cut, the change from r²SCAN+rVV10 to ωB97M-V in the barrier differs by 0.02 eV between cluster and slab, or 1% of that value.", "values": [{"quantity": "barrier, from the bound molecule to the highest saddle", "eV": {"r²SCAN+rVV10": 2.38, "HSE06-D3(BJ)": 2.38, "optB88-vdW": 2.33, "rev-vdW-DF2": 2.25, "ωB97M-V": 2.51}, "agreement": "The slab's 5 methods with dispersion span 0.26 eV, or 11% of r²SCAN+rVV10's value."}, {"quantity": "energy of the highest saddle, from the reactants apart", "eV": {"r²SCAN+rVV10": 2.04, "CCSD(T) on a cluster": 2.2, "HSE06-D3(BJ)": 1.95, "optB88-vdW": 1.93, "rev-vdW-DF2": 1.94, "ωB97M-V": 2.15}, "agreement": "The slab's 5 methods with dispersion agree on the sign, and span 0.22 eV, or 11% of r²SCAN+rVV10's value."}, {"quantity": "reaction energy with all the products on the surface, from the reactants apart", "eV": {"r²SCAN+rVV10": 0.23, "CCSD(T) on a cluster": 0.17, "HSE06-D3(BJ)": 0.13, "optB88-vdW": 0.05, "rev-vdW-DF2": 0.15, "ωB97M-V": 0.18}, "agreement": "The slab's 5 methods with dispersion agree on the sign, and span 0.18 eV, or 78% of r²SCAN+rVV10's value."}, {"quantity": "reaction energy with the by-product in the gas, from the reactants apart", "eV": {"r²SCAN+rVV10": 0.32, "CCSD(T) on a cluster": 0.28, "HSE06-D3(BJ)": 0.25, "optB88-vdW": 0.17, "rev-vdW-DF2": 0.24, "ωB97M-V": 0.29}, "agreement": "The slab's 5 methods with dispersion agree on the sign, and span 0.15 eV, or 47% of r²SCAN+rVV10's value."}, {"quantity": "desorption energy of the by-product, which includes the surface's relaxation afterwards, with no barrier searched for", "eV": {"r²SCAN+rVV10": 0.09, "CCSD(T) on a cluster": 0.11, "HSE06-D3(BJ)": 0.12, "optB88-vdW": 0.12, "rev-vdW-DF2": 0.09, "ωB97M-V": 0.11}, "agreement": "The slab's 5 methods with dispersion agree on the sign, and span 0.03 eV, about a value near zero."}], "states": [{"state": "saddle 1", "is": "a saddle", "energy_eV": 2.04, "lengths_Å": {"H95–H107": 1.97, "P106–N94": 1.9, "N94–H95": 1.03, "P106–H107": 1.62}, "angles_deg": {"N94–H95–H107": 91, "P106–H107–H95": 83, "H95–N94–P106": 105, "H107–P106–N94": 78}, "imaginary_wavenumber_per_cm": 302, "bonded_neighbours_Å": {"N94": "H95 1.03, H96 1.05, Si62 1.81, P106 1.90", "H95": "N94 1.03", "P106": "H108 1.42, H109 1.52, H107 1.62, N94 1.90", "H107": "P106 1.62"}, "bader_charges_e": {"N94": -1.62, "H95": 0.39, "P106": 1.48, "H107": -0.48}, "gap_eV": {"r²SCAN+rVV10": 2.89, "HSE06-D3(BJ)": 3.48}, "dipole_e_Å": -0.08}, {"state": "the path's end", "is": "a minimum", "energy_eV": 0.23, "lengths_Å": {"H95–H107": 0.75, "P106–N94": 1.71, "N94–H95": 4.92, "P106–H107": 4.47}, "bonded_neighbours_Å": {"N94": "H96 1.02, P106 1.71, Si62 1.73", "H95": "H107 0.75", "P106": "H109 1.43, H108 1.43, N94 1.71", "H107": "H95 0.75"}, "bader_charges_e": {"N94": -1.95, "H95": -0.03, "P106": 1.77, "H107": 0.02}, "gap_eV": {"r²SCAN+rVV10": 3.92, "HSE06-D3(BJ)": 4.65}, "dipole_e_Å": 0.28}, {"state": "the surface after the step", "is": "a minimum", "lengths_Å": {"P106–N94": 1.71}, "bonded_neighbours_Å": {"N94": "H96 1.02, P106 1.71, Si62 1.73", "P106": "H109 1.43, H108 1.44, N94 1.71"}, "bader_charges_e": {"N94": -1.95, "P106": 1.77}, "gap_eV": {"r²SCAN+rVV10": 3.79, "HSE06-D3(BJ)": 4.49}, "band_edges_from_the_vacuum_eV": {"r²SCAN+rVV10": {"highest_filled": -4.83, "lowest_empty": -1.05}, "HSE06-D3(BJ)": {"highest_filled": -5.45, "lowest_empty": -0.96}}, "dipole_e_Å": 0.29}]}], "rates": {"about": "Rates are by transition-state theory, from each named method's energies on r²SCAN+rVV10's structures, with a value for each temperature. The spread is the range of the methods' logarithms. rev-vdW-DF2 and optB88-vdW are close kin, so their agreement shows little. Gases are ideal, with their translation, rigid rotation, symmetry number and spin. Calculated vibrations are r²SCAN+rVV10's harmonic ones, of the whole molecule and of the surface's light atoms that it engages. A small imaginary one counts as real, and any under 50 cm⁻¹ is raised to that. Estimated vibrations come from a rule of ours, which turns a gas's rigid motions into soft vibrations and is fitted to calculated ones, so their prefactors are only typical ones. On 919 calculated states, most of them outside that fit, it misses the free energy's thermal part by 12% on average (about 13-fold in a rate at 280 °C), and by far more with bulky ligands, so it's shifted to match a like calculated state where there is one. Every site is taken to cover 0.2 nm², to match the calculated one, to ignore its neighbours and to trap each molecule that strikes it while it's empty. Desorption follows from that by detailed balance. “At once” marks a constant over kT/h, about 10¹³ s⁻¹, where this theory fails and no spread is given. A reaction's rate is how fast an unreacted site is converted for good, if that were its only reaction. A product can fall back until its by-product leaves, or until a further step uses it up, which is assumed to take a second. Only the time that a site spends unreacted is counted, so a rate can exceed that step's. The rate includes the wait for a molecule, so it can't exceed the collisions, and methods that all reach that limit may still differ on the barrier. Tunnelling, other conformers and a weakly bound molecule's free gliding are left out, so the spread isn't the whole error. These are single steps on an ideal face, and not rates of growth.", "celsius": [150, 250, 350, 450], "gas_pressure_Pa": 10, "log10_collisions_with_a_site_per_second": [4.6, 4.6, 4.6, 4.5], "the_whole_molecule": {"vibrations": "calculated", "entropy_of_adsorption_J_per_mol_K_at_250_C_and_1_bar": -125, "desorption": {"log10_prefactor_per_second_at_250_C": 14.9, "arrhenius_activation_energy_eV_at_250_C": {"r²SCAN+rVV10": 0.22, "rev-vdW-DF2": 0.2, "optB88-vdW": 0.28, "HSE06-D3(BJ)": 0.32, "ωB97M-V": 0.25}, "log10_rate_constant_per_second": {"r²SCAN+rVV10": [12.2, 12.8, 13.1, "at once"], "rev-vdW-DF2": [12.5, 13.0, "at once", "at once"], "optB88-vdW": [11.5, 12.2, 12.6, 12.9], "HSE06-D3(BJ)": [11.1, 11.8, 12.3, 12.6], "ωB97M-V": [11.9, 12.5, 12.9, 13.1], "spread": [1.4, 1.2, null, null]}}, "log10_share_of_sites_taken_if_it_did_not_react": {"r²SCAN+rVV10": [-7.6, -8.2, -8.5, -8.8], "rev-vdW-DF2": [-7.9, -8.4, -8.7, -9.0], "optB88-vdW": [-6.9, -7.6, -8.1, -8.4], "HSE06-D3(BJ)": [-6.4, -7.2, -7.8, -8.1], "ωB97M-V": [-7.3, -7.9, -8.3, -8.6], "spread": [1.5, 1.2, 0.9, 0.9]}}, "reactions": [{"equation": "PH₃ → PH₂* + H*, with the H going to the face's N, opening one of the face's Si–N bonds", "note": "By r²SCAN+rVV10 at 150 °C its product mostly falls back, so its rate rests on the assumed further step, and would be higher if that is quicker.", "vibrations": "calculated and estimated", "over_its_transition_state_from_the_bound_molecule": {"log10_prefactor_per_second_at_250_C": 10.9, "arrhenius_activation_energy_eV_at_250_C": {"r²SCAN+rVV10": 1.03, "rev-vdW-DF2": 1.02, "optB88-vdW": 1.09, "HSE06-D3(BJ)": 0.98, "ωB97M-V": 1.1}, "log10_rate_constant_per_second": {"r²SCAN+rVV10": [-1.3, 1.1, 2.6, 3.8], "rev-vdW-DF2": [-1.2, 1.2, 2.7, 3.9], "optB88-vdW": [-2.0, 0.5, 2.2, 3.4], "HSE06-D3(BJ)": [-0.7, 1.5, 3.0, 4.1], "ωB97M-V": [-2.2, 0.3, 2.0, 3.2], "spread": [1.5, 1.2, 1.0, 0.9]}}, "log10_reverse_rate_constant_per_second": {"r²SCAN+rVV10": [4.1, 5.6, 6.6, 7.3], "rev-vdW-DF2": [4.2, 5.6, 6.6, 7.3], "optB88-vdW": [3.6, 5.2, 6.2, 7.0], "HSE06-D3(BJ)": [4.6, 6.0, 6.9, 7.6], "ωB97M-V": [4.4, 5.8, 6.8, 7.4], "spread": [1.0, 0.8, 0.7, 0.6]}, "log10_rate_of_first_reaching_its_product_per_site_per_second": {"r²SCAN+rVV10": [-8.9, -7.1, -5.9, -5.0], "rev-vdW-DF2": [-9.0, -7.2, -6.0, -5.1], "optB88-vdW": [-8.9, -7.1, -5.9, -5.0], "HSE06-D3(BJ)": [-7.2, -5.7, -4.7, -4.0], "ωB97M-V": [-9.5, -7.6, -6.3, -5.4], "spread": [2.3, 1.9, 1.6, 1.4]}, "log10_rate_per_site_per_second_if_it_were_the_only_reaction": {"r²SCAN+rVV10": [-13.0, -12.7, -12.5, -12.3], "rev-vdW-DF2": [-13.2, -12.9, -12.6, -12.4], "optB88-vdW": [-12.5, -12.3, -12.1, -12.0], "HSE06-D3(BJ)": [-11.8, -11.7, -11.6, -11.6], "ωB97M-V": [-13.9, -13.4, -13.1, -12.8], "spread": [2.1, 1.7, 1.5, 1.2]}}, {"equation": "N–H* + PH₃ → N–PH₂* + H₂", "vibrations": "calculated", "over_its_transition_state_from_the_bound_molecule": {"log10_prefactor_per_second_at_250_C": 10.9, "log10_rate_constant_per_second": {"r²SCAN+rVV10": [-16.5, -11.3, -7.7, -5.1], "rev-vdW-DF2": [-15.0, -10.1, -6.7, -4.3], "optB88-vdW": [-15.9, -10.8, -7.3, -4.8], "HSE06-D3(BJ)": [-16.5, -11.3, -7.7, -5.2], "ωB97M-V": [-18.1, -12.6, -8.8, -6.1], "spread": [3.1, 2.5, 2.1, 1.8]}}, "log10_rate_per_site_per_second_if_it_were_the_only_reaction": {"r²SCAN+rVV10": [-24.1, -19.4, -16.2, -13.9], "rev-vdW-DF2": [-22.9, -18.5, -15.4, -13.2], "optB88-vdW": [-22.8, -18.4, -15.4, -13.2], "HSE06-D3(BJ)": [-23.0, -18.5, -15.5, -13.3], "ωB97M-V": [-25.4, -20.5, -17.1, -14.7], "spread": [2.6, 2.1, 1.7, 1.5]}}]}, "run_times": ["placing of the adsorbate's starts, by geometry alone: 2 s on 4 vCPUs (AMD EPYC).", "relaxations with a learned potential, and not DFT, 2 runs (109 atoms): 1 to 20 s each on one shared H100.", "anneals by molecular dynamics, and relaxations with a learned potential, and not DFT, 3 runs (107 to 109 atoms): 24 to 59 s each on one shared H100.", "search for poses with the learned potential PET-MAD-S 1.6.0 and D3 (109 atoms): 1,414 s on 16 vCPUs (AMD EPYC).", "r²SCAN+rVV10 relaxation, with the learned potential PET-MAD choosing the steps, 13 runs (105 to 109 atoms): 28 to 68 s each on 16 vCPUs (AMD EPYC, Intel Xeon).", "r²SCAN+rVV10 single point, with a search for lower electronic states, 21 runs (105 to 109 atoms): 34 to 150 s each on 16 vCPUs (AMD EPYC, Intel Xeon).", "r²SCAN+rVV10 relaxation of a molecule in the DFT code, with the learned potential PET-MAD choosing the steps, 2 runs (2 to 4 atoms): 11 to 87 s each on 8 vCPUs (AMD EPYC, Intel Xeon).", "r²SCAN+rVV10 single point of a molecule in the DFT code, with a search for lower electronic states, 2 runs (2 to 4 atoms): 14 to 21 s each on 8 vCPUs (AMD EPYC, Intel Xeon).", "search for the step's paths with the learned potential PET-MAD and D3(BJ), 2 runs (109 atoms): 5,895 to 6,317 s each on 16 vCPUs (AMD EPYC, Intel Xeon).", "first guesses at the step's saddles with the learned potential PET-MAD and D3(BJ), 2 runs (109 atoms): 293 to 488 s each on 16 vCPUs (AMD EPYC, Intel Xeon).", "searches for saddles and their ends with a learned potential, and not DFT, 6 runs (109 atoms): 26 to 401 s each on one shared H100.", "turning groups about their bonds, with no energies, 2 runs: 2 s each on 4 vCPUs (AMD EPYC).", "checks of the proposed structures with the learned potential PET-MAD and D3(BJ), 2 runs (109 atoms): 185 to 234 s each on 8 vCPUs (AMD EPYC).", "r²SCAN+rVV10 search for saddles and their ends in the DFT code, with the learned potential PET-MAD choosing the steps, 2 runs (109 atoms): 766 to 1,175 s each on 32 vCPUs (AMD EPYC, Intel Xeon).", "rev-vdW-DF2 single point, with a search for lower electronic states, 3 runs (105 to 109 atoms): 24 to 62 s each on 16 vCPUs (AMD EPYC, Intel Xeon).", "optB88-vdW single point, with a search for lower electronic states, 3 runs (105 to 109 atoms): 23 to 44 s each on 16 vCPUs (AMD EPYC, Intel Xeon).", "HSE06-D3(BJ) single point, with a search for lower electronic states, 2 runs (109 atoms): 186 to 235 s each on 16 vCPUs (AMD EPYC, Intel Xeon).", "ωB97M-V single point, with a search for lower electronic states, 2 runs (109 atoms): 330 to 387 s each on 16 vCPUs (AMD EPYC).", "rev-vdW-DF2 single point of a molecule in the DFT code, with a search for lower electronic states, 2 runs (2 to 4 atoms): 11 to 31 s each on 8 vCPUs (AMD EPYC, Intel Xeon).", "optB88-vdW single point of a molecule in the DFT code, with a search for lower electronic states, 2 runs (2 to 4 atoms): 10 to 29 s each on 8 vCPUs (AMD EPYC, Intel Xeon).", "HSE06-D3(BJ) single point of a molecule in the DFT code, with a search for lower electronic states, 2 runs (2 to 4 atoms): 11 to 35 s each on 8 vCPUs (AMD EPYC, Intel Xeon).", "ωB97M-V single point of a molecule in the DFT code, with a search for lower electronic states, 2 runs (2 to 4 atoms): 28 to 63 s each on 8 vCPUs (AMD EPYC, Intel Xeon).", "HSE06-D3(BJ) single point, with a search for lower electronic states (105 atoms): 13 s on one H200.", "ωB97M-V single point, with a search for lower electronic states (105 atoms): 25 s on one H200.", "rev-vdW-DF2 single points on 5 structures in the DFT code, with a search for lower electronic states, 2 runs (109 atoms): 247 to 274 s each on 16 vCPUs (AMD EPYC, Intel Xeon).", "optB88-vdW single points on 5 structures in the DFT code, with a search for lower electronic states, 2 runs (109 atoms): 129 to 285 s each on 16 vCPUs (AMD EPYC).", "HSE06-D3(BJ) single points on 5 structures in the DFT code, with a search for lower electronic states, 2 runs (109 atoms): 505 to 533 s each on 16 vCPUs (AMD EPYC).", "ωB97M-V single points on 5 structures in the DFT code, with a search for lower electronic states, 2 runs (109 atoms): 1,953 to 2,713 s each on 16 vCPUs (AMD EPYC).", "r²SCAN+rVV10 force constants by finite differences in the DFT code, 9 runs (105 to 109 atoms): 76 to 393 s each on 16 vCPUs (AMD EPYC, Intel Xeon).", "r²SCAN+rVV10 force constants by finite differences in the DFT code, 2 runs (2 to 4 atoms): 77 to 112 s each on 8 vCPUs (Intel Xeon).", "single points of a molecule or a capped cluster in HSE06-D3(BJ), ωB97M-V, r²SCAN+rVV10, in a triple-zeta basis, in the DFT code, 8 runs (2 to 11 atoms): 8 to 15 s each on 8 vCPUs (Intel Xeon).", "CCSD(T) of a molecule or a capped cluster in a triple-zeta basis, with MP2 in a quadruple-zeta one, in the DFT code, 8 runs (2 to 11 atoms): 9 to 51 s each on 8 vCPUs (Intel Xeon)."]}